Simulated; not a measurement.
{"formula": "ScAg", "space_group": "Pm-3m", "property": "relaxed structure and ground state", "method": {"name": "B3LYP", "program": "dft", "in_general": "The crystal is relaxed with density functional theory in a plane-wave PAW code, using B3LYP, a hybrid functional that was fitted to molecules, with a fifth of exact exchange, with spin. DFT starts from a learned potential's guess (PET-MAD or PET-OMat) where that lies near the starting structure, and from the starting structure too where the guess goes far. A few collinear magnetic orders are tried wherever a moment survives, and the relaxation keeps the starting symmetry unless such an order lowers it. All this is at 0 K, for perfectly ordered crystals, without zero-point energy, spin–orbit coupling, a Hubbard U or long-range dispersion forces. Here r²SCAN relaxes each crystal first and searches its magnetic orders. B3LYP then relaxes it again on a coarser k-mesh, and its energy is corrected to the usual mesh by the change that r²SCAN shows between the two. In HSE06, where we tested it, that leaves an error of about 2 meV per atom in an insulator, and up to 20 in a metal. Where both functionals give a crystal no moments and a gap of over 0.15 eV, and r²SCAN shows that the coarser mesh displaces its structure, that is corrected in the same way."}, "notes": ["B3LYP began from r²SCAN's result, and ran on a coarser k-mesh. Its energy is corrected to the usual mesh by the change that r²SCAN shows between the two, which in a metal leaves it uncertain by 5 to 20 meV per atom."], "values": {"volume_Å3_per_atom": 20.76, "density_g_per_cm3": 6.11, "formation_energy_eV_per_atom": -0.303, "band_gap_eV": 0.0, "magnetic_order": "none"}, "structure": {"cell": {"a": 3.463}, "sites": [["Sc", "1a", 0, 0, 0], ["Ag", "1b", 0.5, 0.5, 0.5]], "relaxed_in": "B3LYP", "starting_structure": "a measured one from the Crystallography Open Database", "before_relaxation": {"space_group": "Pm-3m", "cell": {"a": 3.412}, "sites": [["Sc", "1a", 0, 0, 0], ["Ag", "1b", 0.5, 0.5, 0.5]]}}, "measured": ["Measured at an unlisted temperature: a = 3.412 Å (Transactions of the Metallurgical Society of AIME 224, 1082, 1962; COD 1509537). The relaxed volume is 4.5% larger."], "notes_on_the_results": {"notes": ["Relaxed ScAg: space group Pm-3m, 2 atoms in the primitive cell, 20.76 Å³ per atom, 6.11 g/cm³", "Neighbours: Sc has 8 Ag at 3.00 Å and 6 Sc at 3.46 Å. Ag has 8 Sc at 3.00 Å and 6 Ag at 3.46 Å.", "Formation energy: −0.303 eV per atom, from hcp Sc (space group P6_3/mmc, ferromagnetic in the lowest state that our search found in B3LYP, unlike the real metal) and fcc Ag (space group Fm-3m).", "Magnetism: no moments. No lower state with moments came from a search in r²SCAN.", "r²SCAN had relaxed the crystal to 19.92 Å³ per atom.", "Band gap (B3LYP): none, so it is a metal."]}, "run_times": {"this_calculation": ["r²SCAN single point, 12 runs: from 3 s (2 atoms, 1,372 k-points, spin-polarised, light settings) to 7 s (2 atoms, 5,324 k-points) on 4 vCPUs, summing to 59 s.", "r²SCAN relaxation, 2 runs (2 atoms): 6 s (5,324 k-points, 3 steps) and 8 s (2,916 k-points, 5 steps) on 4 vCPUs.", "B3LYP relaxation (2 atoms, 1,024 k-points, 5 steps): 2.5 min on 16 vCPUs (AMD EPYC).", "Together these used 45 vCPU-minutes."]}}